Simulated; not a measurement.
{"formula": "GaAs", "space_group": "F-43m", "property": "point defect", "of": {"defect": "Ru on Ga's site"}, "method": {"name": "r²SCAN supercell at one k-point, searched from several starting structures in PBEsol, corrected for its size, and set against HSE06's band edges, with the energies of the states that are stable or nearly so from a larger supercell of 128 atoms", "program": "VASP 6.6.1, with our DFT code for the band edges and the permittivity, and pydefect 0.10.1 for the correction", "known_error": "Twenty-nine levels of Ti to Cu, nearly all in tetrahedral semiconductors, were 0.2 eV from measured ones on average, but both in gaps of over 3.5 eV were 0.8 too high; formation energies were 0.5 eV off for Schottky and Frenkel pairs, nearly all in halides, and a like calculation of neutral oxygen vacancies was 0.8 eV off; those tests had no larger supercell and no 4d or 5d guest."}, "notes": ["Where Ru has a partly filled d or f shell, its levels are less sure, since r²SCAN misplaces such a shell.", "Each charge's spin was chosen at a k-point that splits degenerate levels, and in PBEsol unless another came close there, so a higher one may be the true one. Only the nearest neighbours are listed, so longer bonds may be left out."], "caution": "Some of these results are doubtful; see the notes after them.", "values": {"host_band_gap_eV": 1.35, "stable_charges": [1, 0, -1], "transition_levels": [{"charges": "+1/0", "above_valence_band_eV": 0.56, "below_conduction_band_eV": 0.79}, {"charges": "0/-1", "above_valence_band_eV": 1.07, "below_conduction_band_eV": 0.28}], "formation_energy_with_fermi_level_at_valence_band_top_eV": {"+1": 1.54, "0": 2.1, "-1": 3.17, "-2": 4.86}, "formation_energy_with_fermi_level_in_mid_gap_eV": 2.1, "growth_for_these_energies": {"favours_the_defect": "most", "chemical_potentials_from_elements_at_0_K_eV": {"Ru": -0.43, "Ga": -0.44}, "in_equilibrium_with": ["solid RuAs₂ from the Materials Project", "solid RuGa₂ from the Materials Project"]}, "unpaired_electrons": {"+1": 0, "0": 1, "-1": 0}, "capture_of_a_carrier": {"charge_before": 1, "captures": "electron", "zero_phonon_line_eV": 0.79, "relaxation_energy_eV": 0.2, "mean_phonon_energy_meV": 22, "huang_rhys_factor": 9.4, "classical_barrier_to_nonradiative_capture_eV": 0.42, "emission_peak_if_radiative_eV": 0.59, "emission_width_at_300_K_eV": 0.25}}, "structure": {"cell": {"a": 5.666}, "sites": [["Ga", "4a", 0, 0, 0], ["As", "4c", 0.25, 0.25, 0.25]], "relaxed_in": "r²SCAN", "starting_structure": "a measured one from the Crystallography Open Database"}, "ground_state": {"method": "r²SCAN", "program": "our DFT code", "energy_above_hull_meV_per_atom": 0, "magnetic_order": "none"}, "notes_on_the_results": {"notes": ["Charges from +1 to −3 were calculated, in a supercell of 54 atoms whose images lie 12.0 Å apart. There, at one mean-value k-point, away from Γ, VASP relaxed 16 defect structures with PBEsol, and then, with r²SCAN, the best at each charge that the defect held. A relaxation stops, often at its first step in the second functional, once it is predicted to gain under 4 meV more in the first or 8 meV in the second, and that gain is counted. One that runs out of steps may have up to 50 meV left. The size correction (after Kumagai and Oba) uses a static permittivity of 13.6.", "Aligned by the mean electrostatic potential, HSE06's valence-band top lies 0.16 eV below r²SCAN's, and its conduction-band bottom 0.25 eV above r²SCAN's, whose gap is 0.94 eV with the supercell's settings. Unless it is said below, a deep level stays put while those edges move, so its depth changes by that edge's shift.", "With r²SCAN, VASP also relaxed the states that are stable or nearly so in a larger supercell, of 128 atoms whose images lie 16.0 Å apart, and corrected them likewise. That changed their energies by −0.12 eV at +1, +0.01 eV at 0, +0.11 eV at −1 and +0.13 eV at −2. The results include those changes, while the structures, the relaxation that follows a capture and any other state's energy are the first cell's. Counting from the valence-band top, the first cell alone gave (+1/0) at 0.43 eV; (0/−1) at 0.97 eV. A still larger cell might move (+1/0) and (0/−1) by up to as much again, either way.", "At a charge of −1, it has 4 As at 2.37 Å, where Ga had 4 As at 2.45 Å. At a charge of 0, with one unpaired electron and 69% of the atoms' spin on one Ru, it has 4 As at 2.39 Å, where Ga had 4 As at 2.45 Å. At a charge of +1, it has 4 As at 2.39 Å, where Ga had 4 As at 2.45 Å.", "At a charge of +1 the defect can capture an electron from the conduction-band bottom, which frees 0.79 eV. The atoms then move, by 2.8 amu^½ Å in mass-weighted distance, and give 0.20 eV to phonons, so the emission peaks at 0.59 eV. Of that relaxation, 0.02 eV is the correction for the cell's size, mostly for the ions' polarisation beyond it. The motion and its forces are only those within the cell. By the forces that set off that motion, the phonons' mean energy is 22 meV, and so the Huang–Rhys factor is 9.4. That makes the band 0.16 eV wide at half its height in the cold, and 0.25 eV at 300 K. The two states' parabolas cross 0.42 eV up, which is the classical barrier to capture without light. Any error in HSE06's gap passes into these energies. Stiff modes rule the phonons' mean energy, so the Huang–Rhys factor is a lower bound. This isn't the light of a transition within Ru's own d or f shells, which wasn't calculated. In our tests in GaN, this method's emission peaks were 0.15 to 0.9 eV too low.", "With the Fermi level at the valence-band top, the formation energy is 6.89 eV at a charge of −3. By these runs that charge is never stable, and in a larger cell the defect may not keep it.", "The functionals r²SCAN, HSE06 and DD-RSH-CAM agree that this defect can turn positive (a donor level) or negative (an acceptor level), and that it is stable at a charge of +1, 0 and −1. A level counts here however deep it is, and needn't dope the crystal. Of the levels that can be compared, (+1/0) differs most: r²SCAN, HSE06 and DD-RSH-CAM put it 41%, 44% and 39% of the way up their gaps, and differ by 5% of the gap. These results aren't independent: each hybrid starts from r²SCAN's structures and spins and tries no other charge, and r²SCAN takes HSE06's band edges.", "Across a series of dopants on Ga's site in this crystal, r²SCAN, HSE06 and DD-RSH-CAM mostly agree on the trend of the levels that all three give as values. Among 19 dopants, 142 pairs of those levels have the same charges and lie at least 5% of the gap apart in some functional, and all three put 128 of these pairs in the same order. That leaves out any level that one of them doesn't settle, on which they may agree less. On whether a dopant can turn positive, negative, both or neither anywhere in the gap, they agree for 26 of the 29 whose stable charges all three give.", "The remaining notes are on the crystal's structure and ground state.", "At its size, the gap in r²SCAN is typically 20 to 40% too narrow, by our tests, and can be under half the real one."]}, "run_times": {"this_property": ["Our DFT code, r²SCAN single point (2 atoms, 6×6×6 k-mesh): 3 s on 4 vCPUs (AMD EPYC).", "Our DFT code, HSE06 single point with band energies (2 atoms, 7×7×7 k-mesh, bands at 1 k-point): 8 s on 16 vCPUs (AMD EPYC).", "Our DFT code, r²SCAN single point with band energies (2 atoms, 7×7×7 k-mesh, bands at 4 k-points): 4 s on 4 vCPUs (AMD EPYC).", "Our DFT code, r²SCAN DFPT Γ-point phonons, permittivity and Born charges with their ground state (2 atoms, 8×8×8 k-mesh, further k-points of its own for the field's response): 16 s on 4 vCPUs (Intel Xeon).", "pydefect, finite-size charge corrections, 22 runs: 1 to 3 s each on 4 vCPUs (AMD EPYC), summing to 40 s.", "Its runs, timed or not, include those on the perfect crystal, and any on an element, but not those behind its hull of competing phases."]}}